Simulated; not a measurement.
{"formula": "Y3Ru3InGa8", "space_group": "Pm-3m", "property": "Bader charges", "method": {"name": "r²SCAN, with Bader's analysis of the density", "program": "our DFT code", "known_error": "In our tests on over 100 crystals, our DFT code's and VASP's mean charges of an element differed by 0.01 e in the median, and by about 0.3 e at most, in perchlorates, where our DFT code's match a calculation with all the electrons."}, "notes": ["A Bader charge is not an oxidation state: in a salt it's usually smaller, and in an alloy it also counts how the atoms share the space.", "Our own script averages the atoms' charges, and gives any maximum of the density on a bond between two like atoms of a non-metal or metalloid to those atoms.", "Electrons between the atoms, as in an electride, count as an atom's unless the density has a maximum there."], "values": {"mean_charges_e": {"Y": 1.6, "Ru": -1.0, "In": -0.58, "Ga": -0.15}, "mean_basin_volumes_Å3": {"Y": 14.8, "Ru": 20.3, "In": 26.4, "Ga": 16.6}}, "structure": {"cell": {"a": 6.418}, "sites": [["Y", "3c", 0, 0.5, 0.5], ["Ru", "3d", 0.5, 0, 0], ["In", "1b", 0.5, 0.5, 0.5], ["Ga", "8g", 0.2078, 0.2078, 0.2078]], "relaxed_in": "r²SCAN", "starting_structure": "a calculated one, made by putting other elements into a structure from the Materials Project or the Crystallography Open Database and relaxing it with the learned potential PET-OMat"}, "ground_state": {"method": "r²SCAN", "program": "our DFT code", "energy_above_hull_meV_per_atom": 0, "magnetic_order": "none"}, "run_times": {"this_property": ["Our DFT code, r²SCAN single point with Bader charges (15 atoms, 500 k-points): 23 s on 4 vCPUs (Intel Xeon)."]}}